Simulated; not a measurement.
{"formula": "Fr2KAm2Si4O14", "space_group": "Cmmm", "property": "band gap", "method": {"name": "HSE06, without phonons or spin–orbit coupling", "program": "dft"}, "notes": ["HSE06 exaggerates a metal's splitting of the spins, and can make a half-metal of one that really has no such gap, or no moments.", "The calculation keeps the crystal's symmetry, so it could miss a gap that needs orbitals or charges to order, or atoms to pair.", "The remaining notes are on the crystal's structure and ground state.", "Nearly all the compounds of Am and Fr from which the hull is built are copies of like elements' compounds, so a missing competing phase is likelier than usual.", "A partly filled 5f shell has several states in r²SCAN, and a calculation can end in one that is up to 0.1 eV per atom above the lowest, with another gap and another ranking of the magnetic orders. In our tests against measurement, r²SCAN bound trivalent americium too weakly, by about 0.8 eV for each Am atom, and tetravalent by 0.4. So it can make americium divalent where it really isn't.", "The ground state's moments on americium are the spins alone, without the orbital moments that spin–orbit coupling brings. In trivalent americium, the usual kind, the orbital moment cancels the spin, so americium may really have no moment.", "r²SCAN can give a metal moments that are too large, or that the real one lacks, and can choose the wrong order."], "caution": "Some of these results are doubtful; see the notes after them.", "values": {"band_gap_eV": 0.0, "gap_of_one_spin_eV": 5.22}, "structure": {"cell": {"a": 8.445, "b": 11.693, "c": 7.544}, "sites": [["Fr", "4i", 0, 0.2772, 0], ["K", "2c", 0.5, 0, 0.5], ["Am", "4f", 0.25, 0.25, 0.5], ["Si", "8o", 0.1917, 0, 0.2092], ["O", "4g", 0.2459, 0, 0], ["O", "4j", 0, 0.2484, 0.5], ["O", "4k", 0, 0, 0.213], ["O", "16r", 0.2366, 0.3852, 0.2957]], "relaxed_in": "r²SCAN", "starting_structure": "a guess, made by putting other elements into another crystal's structure, with its cell estimated from like compounds, by learned potentials and a fit to DFT's volumes"}, "ground_state": {"method": "r²SCAN", "program": "dft", "energy_above_hull_meV_per_atom": 0, "band_gap_eV": 0.0, "band_gap_with_spin_orbit_eV": 0.0, "magnetic_order": "ferromagnetic", "kind_of_order_is_decided_in_this_method": false}, "notes_on_the_results": {"notes": ["The bands touch, cross or nearly do, so any gap is under 0.05 eV.", "The band edges aren't followed once the gap has closed, so how far the bands overlap or have crossed is unknown.", "It is a half-metal in HSE06: the minority spin has a gap of 5.22 eV, with the Fermi level about 1.7 eV above the gap's lower edge.", "In r²SCAN it is a half-metal too.", "The remaining notes are on the crystal's structure and ground state.", "The magnetic order is undecided, since the lowest states are too close to rank with confidence.", "r²SCAN puts the filled 5f levels of americium too high and the empty ones too low, which can close a gap, and then makes its magnetic order unreliable. Such salts are usually insulators, so the real crystal may well have a gap.", "Spin–orbit coupling takes the ground state's density of states at the Fermi level from 0.03 to 0.00 per eV per atom."], "on_the_method": {"known_error": "In our tests HSE06 and r²SCAN disagreed on which magnets are half-metals, as on Co₂MnSi and Co₂FeSi, and we have no test of one spin's gap against measurement."}}, "run_times": {"this_property": ["HSE06 single point with band energies, 4 runs (23 atoms, 3×3×3 k-mesh, bands at 3 k-points, spin-polarised): 4.1 to 5.8 min each on 32 vCPUs (Intel Xeon), summing to 21 min.", "PBEsol+U single point, 3 runs (23 atoms, 8 k-points, spin-polarised): 31 to 66 s each on 4 vCPUs (Intel Xeon), summing to 2.4 min.", "PBEsol+U search for the lowest filling of the orbitals (23 atoms, 8 k-points, spin-polarised, light settings): 2.5 min on 4 vCPUs (Intel Xeon).", "Together these used 11 vCPU-hours."]}}